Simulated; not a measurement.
{"formula": "La2SbO", "space_group": "P4/nmm", "property": "Bader charges", "method": {"name": "r²SCAN+rVV10, with Bader's analysis of the density", "program": "our DFT code", "known_error": "In our tests on over 100 crystals, our DFT code's and VASP's mean charges of an element differed by 0.01 e in the median, and by about 0.3 e at most, in perchlorates, where our DFT code's match a calculation with all the electrons."}, "notes": ["Sites are numbered by element in the order of the structure's list, and are given only where an element's atoms differ by 0.05 e or more.", "A Bader charge is not an oxidation state: in a salt it's usually smaller, and in an alloy it also counts how the atoms share the space.", "Our own script averages the atoms' charges, and gives any maximum of the density on a bond between two like atoms of a non-metal or metalloid to those atoms.", "Electrons between the atoms, as in an electride, count as an atom's unless the density has a maximum there.", "The values leave out spin–orbit coupling."], "values": {"mean_charges_e": {"La": 1.61, "Sb": -1.8, "O": -1.41}, "charges_of_unlike_sites_e": {"La1": 1.63, "La2": 1.58}, "mean_basin_volumes_Å3": {"La": 22.7, "Sb": 44.6, "O": 12.6}}, "structure": {"origin_choice": 2, "cell": {"a": 4.708, "c": 9.261}, "sites": [["La", "2a", 0.75, 0.25, 0], ["La", "2c", 0.25, 0.25, 0.345], ["Sb", "2c", 0.25, 0.25, 0.7066], ["O", "2c", 0.25, 0.25, 0.0857]], "relaxed_in": "r²SCAN+rVV10", "starting_structure": "a calculated one from the Alexandria database"}, "ground_state": {"method": "r²SCAN+rVV10", "program": "our DFT code", "energy_above_hull_meV_per_atom": 7, "magnetic_order": "none"}, "run_times": {"this_property": ["Our DFT code, r²SCAN+rVV10 single point with Bader charges (8 atoms, 432 k-points): 23 s on 4 vCPUs (AMD EPYC)."]}}